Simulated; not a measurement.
{"formula": "TiAg", "space_group": "P4/nmm", "property": "relaxed structure and ground state", "method": {"name": "PBE0", "program": "dft", "in_general": "The crystal is relaxed with density functional theory in a plane-wave PAW code, using PBE0, a hybrid functional with a quarter of exact exchange, with spin. DFT starts from a learned potential's guess (PET-MAD or PET-OMat) where that lies near the starting structure, and from the starting structure too where the guess goes far. A few collinear magnetic orders are tried wherever a moment survives, and the relaxation keeps the starting symmetry unless such an order lowers it. All this is at 0 K, for perfectly ordered crystals, without zero-point energy, spin–orbit coupling, a Hubbard U or long-range dispersion forces. Here r²SCAN relaxes each crystal first and searches its magnetic orders. PBE0 then relaxes it again on a coarser k-mesh, and its energy is corrected to the usual mesh by the change that r²SCAN shows between the two. In HSE06, where we tested it, that leaves an error of about 2 meV per atom in an insulator, and up to 20 in a metal. Where both functionals give a crystal no moments and a gap of over 0.15 eV, and r²SCAN shows that the coarser mesh displaces its structure, that is corrected in the same way."}, "notes": ["PBE0 began from r²SCAN's result, and ran on a coarser k-mesh. Its energy is corrected to the usual mesh by the change that r²SCAN shows between the two, which in a metal leaves it uncertain by 5 to 20 meV per atom."], "caution": "Some of these results are doubtful; see the notes after them.", "structure": {"origin_choice": 2, "cell": {"a": 2.905, "c": 8.179}, "sites": [["Ti", "2c", 0.25, 0.25, 0.1128], ["Ag", "2c", 0.25, 0.25, 0.6281]], "relaxed_in": "PBE0", "starting_structure": "a calculated one from the Materials Project", "before_relaxation": {"space_group": "P4/nmm", "origin_choice": 2, "cell": {"a": 2.904, "c": 8.133}, "sites": [["Ti", "2c", 0.25, 0.25, 0.1165], ["Ag", "2c", 0.25, 0.25, 0.6267]]}}, "values": {"volume_Å3_per_atom": 17.25, "density_g_per_cm3": 7.5, "formation_energy_eV_per_atom": -0.042, "band_gap_eV": 0.0, "magnetic_order": "none"}, "notes_on_the_results": {"notes": ["Relaxed TiAg: space group P4/nmm, 4 atoms in the primitive cell, 17.25 Å³ per atom, 7.50 g/cm³", "Neighbours: Ti has 8 Ti (4 at 2.76 and 4 at 2.90 Å) and 4 Ag at 2.95 Å [cuboctahedron]. Ag has 8 Ag (4 at 2.90 and 4 at 2.93 Å) and 4 Ti at 2.95 Å [cuboctahedron].", "Formation energy: −0.042 eV per atom, from ω-Ti (space group P6/mmm, ferrimagnetic in the lowest state that our search found in PBE0, unlike the real metal; PBE0 puts this form 38 meV per atom lower than hcp Ti) and fcc Ag (space group Fm-3m).", "Magnetism: no moments. No lower state with moments came from a search in r²SCAN, or from a start with high spins in PBE0.", "A second start, with a U on the open shells, didn't converge in at least one of the states that were compared. So a lower state may have been missed, which can lie 0.2 eV per atom below this one.", "r²SCAN had relaxed the crystal to 17.13 Å³ per atom.", "Band gap (PBE0): none, so it is a metal."]}, "run_times": {"this_calculation": ["r²SCAN single point, 6 runs (4 atoms): from 3 s (432 k-points) to 12 s (3,072 k-points) on 4 vCPUs (AMD EPYC), summing to 39 s.", "r²SCAN relaxation (4 atoms, 588 k-points, 6 steps): 11 s on 4 vCPUs (AMD EPYC).", "r²SCAN relaxation (4 atoms, 3,072 k-points, 6 steps): 14 s on 16 vCPUs (AMD EPYC).", "PBE0 single point, 2 runs (4 atoms, 432 k-points): 68 s and 2.4 min (spin-polarised) on 16 vCPUs.", "PBE0 single point, with its SCF unconverged, 2 runs (4 atoms, 432 k-points, spin-polarised): 19 to 44 s each on 16 vCPUs (AMD EPYC).", "PBE0 relaxation (4 atoms, 432 k-points, 5 steps): 2.1 min on 16 vCPUs (AMD EPYC).", "Together these used 1.9 vCPU-hours."]}}